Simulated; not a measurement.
{"formula": "Li2ZnSiO4", "space_group": "Pmn2_1", "property": "infrared spectrum", "method": {"name": "r²SCAN, from the harmonic vibrations at Γ and the Born charges", "program": "dft", "known_error": "In our tests of r²SCAN on 200 measured infrared and Raman lines of 41 crystals, half of the frequencies were within 1.6% and nine in ten within 7%, soft ones worst, but no intensity was compared with a measurement."}, "notes": ["By symmetry, the optical modes are 10A2, seen in Raman spectra alone; and 13A1 + 9B1 + 13B2, seen in both Raman and infrared spectra.", "Only a few kinds of bond are examined in naming a mode's motion, so it may also stretch others.", "The lines are at their harmonic, transverse frequencies. Stability away from Γ wasn't calculated. Intensities are areas, averaged over directions and for a mole of the formula as it's written. A relative one has the largest as 100, and is null where symmetry forbids the line. Brackets give the direction of the field that is absorbed. Only the main shares of the kinetic energy are given.", "The remaining notes are on the crystal's structure and ground state.", "The gap in r²SCAN is typically 20 to 30% too narrow, by our tests."], "structure": {"cell": {"a": 6.073, "b": 5.366, "c": 4.938}, "sites": [["Li", "4b", 0.2485, 0.1672, 0], ["Zn", "2a", 0, 0.3391, 0.4978], ["Si", "2a", 0, 0.6723, 0.9934], ["O", "2a", 0, 0.3826, 0.0996], ["O", "2a", 0, 0.6738, 0.6625], ["O", "4b", 0.22, 0.8187, 0.1031]], "relaxed_in": "r²SCAN", "starting_structure": "a calculated one from the Materials Cloud three-dimensional crystals database, as copied in the data set Massive Atomic Diversity"}, "values": {"infrared_active_lines": 35, "strongest_line_cm-1": 870, "its_intensity_km_per_mol": 851, "total_intensity_km_per_mol": 4341, "highest_polar_longitudinal_frequency_cm-1": 993, "lines": [{"frequency_cm-1": 112, "symmetry": "A2", "relative_intensity": null, "raman_active": true, "kinetic_energy": "Zn 72%, O 19%"}, {"frequency_cm-1": 135, "symmetry": "A1 (∥ c)", "relative_intensity": 0, "raman_active": true, "kinetic_energy": "Zn 84%"}, {"frequency_cm-1": 148, "symmetry": "B2 (∥ b)", "relative_intensity": 0, "raman_active": true, "kinetic_energy": "Zn 84%"}, {"frequency_cm-1": 198, "symmetry": "A2", "relative_intensity": null, "raman_active": true, "kinetic_energy": "O 77%, Li 23%", "motion": "turns SiO₄ groups"}, {"frequency_cm-1": 201, "symmetry": "B1 (∥ a)", "relative_intensity": 6, "raman_active": true, "kinetic_energy": "O 44%, Zn 42%"}, {"frequency_cm-1": 204, "symmetry": "A1 (∥ c)", "relative_intensity": 2, "raman_active": true, "kinetic_energy": "O 52%, Si 25%, Zn 16%", "motion": "shifts SiO₄ groups"}, {"frequency_cm-1": 211, "symmetry": "B2 (∥ b)", "relative_intensity": 3, "raman_active": true, "kinetic_energy": "Zn 43%, O 36%, Si 17%"}, {"frequency_cm-1": 237, "symmetry": "A1 (∥ c)", "relative_intensity": 8, "raman_active": true, "kinetic_energy": "Zn 45%, O 28%, Si 21%"}, {"frequency_cm-1": 262, "symmetry": "B2 (∥ b)", "relative_intensity": 1, "raman_active": true, "kinetic_energy": "O 43%, Si 31%, Zn 18%", "motion": "shifts SiO₄ groups"}, {"frequency_cm-1": 282, "symmetry": "A2", "relative_intensity": null, "raman_active": true, "kinetic_energy": "O 65%, Si 28%", "motion": "shifts SiO₄ groups"}, {"frequency_cm-1": 314, "symmetry": "B1 (∥ a)", "relative_intensity": 0, "raman_active": true, "kinetic_energy": "O 87%", "motion": "turns SiO₄ groups"}, {"frequency_cm-1": 325, "symmetry": "A2", "relative_intensity": null, "raman_active": true, "kinetic_energy": "O 56%, Li 43%"}, {"frequency_cm-1": 368, "symmetry": "B2 (∥ b)", "relative_intensity": 2, "raman_active": true, "kinetic_energy": "O 85%", "motion": "turns SiO₄ groups"}, {"frequency_cm-1": 370, "symmetry": "A1 (∥ c)", "relative_intensity": 0, "raman_active": true, "kinetic_energy": "O 77%", "motion": "turns SiO₄ groups"}, {"frequency_cm-1": 373, "symmetry": "B1 (∥ a)", "relative_intensity": 0, "raman_active": true, "kinetic_energy": "O 56%, Li 41%"}, {"frequency_cm-1": 397, "symmetry": "A2", "relative_intensity": null, "raman_active": true, "kinetic_energy": "Li 73%, O 23%"}, {"frequency_cm-1": 411, "symmetry": "B1 (∥ a)", "relative_intensity": 24, "raman_active": true, "kinetic_energy": "O 59%, Li 17%, Zn 16%", "motion": "stretches Zn–O"}, {"frequency_cm-1": 417, "symmetry": "A2", "relative_intensity": null, "raman_active": true, "kinetic_energy": "O 72%, Zn 19%", "motion": "turns SiO₄ groups"}, {"frequency_cm-1": 418, "symmetry": "A1 (∥ c)", "relative_intensity": 44, "raman_active": true, "kinetic_energy": "Li 85%"}, {"frequency_cm-1": 418, "symmetry": "B1 (∥ a)", "relative_intensity": 1, "raman_active": true, "kinetic_energy": "Li 63%, O 25%"}, {"frequency_cm-1": 432, "symmetry": "B1 (∥ a)", "relative_intensity": 12, "raman_active": true, "kinetic_energy": "Li 59%, O 40%"}, {"frequency_cm-1": 437, "symmetry": "B2 (∥ b)", "relative_intensity": 0, "raman_active": true, "kinetic_energy": "Li 67%, O 30%"}, {"frequency_cm-1": 456, "symmetry": "A2", "relative_intensity": null, "raman_active": true, "kinetic_energy": "Li 78%, O 17%"}, {"frequency_cm-1": 463, "symmetry": "B2 (∥ b)", "relative_intensity": 12, "raman_active": true, "kinetic_energy": "Li 62%, O 35%"}, {"frequency_cm-1": 464, "symmetry": "A2", "relative_intensity": null, "raman_active": true, "kinetic_energy": "Li 54%, O 46%"}, {"frequency_cm-1": 467, "symmetry": "A1 (∥ c)", "relative_intensity": 18, "raman_active": true, "kinetic_energy": "Li 61%, O 37%"}, {"frequency_cm-1": 478, "symmetry": "A1 (∥ c)", "relative_intensity": 3, "raman_active": true, "kinetic_energy": "O 48%, Li 48%"}, {"frequency_cm-1": 498, "symmetry": "A1 (∥ c)", "relative_intensity": 0, "raman_active": true, "kinetic_energy": "Li 53%, O 46%"}, {"frequency_cm-1": 501, "symmetry": "B1 (∥ a)", "relative_intensity": 20, "raman_active": true, "kinetic_energy": "Li 52%, O 46%"}, {"frequency_cm-1": 503, "symmetry": "B2 (∥ b)", "relative_intensity": 63, "raman_active": true, "kinetic_energy": "Li 74%, O 26%"}, {"frequency_cm-1": 516, "symmetry": "B1 (∥ a)", "relative_intensity": 20, "raman_active": true, "kinetic_energy": "O 51%, Li 35%", "motion": "bends SiO₄ groups"}, {"frequency_cm-1": 528, "symmetry": "A1 (∥ c)", "relative_intensity": 18, "raman_active": true, "kinetic_energy": "O 64%, Si 24%", "motion": "bends SiO₄ groups"}, {"frequency_cm-1": 533, "symmetry": "B2 (∥ b)", "relative_intensity": 3, "raman_active": true, "kinetic_energy": "Li 48%, O 46%"}, {"frequency_cm-1": 541, "symmetry": "B2 (∥ b)", "relative_intensity": 6, "raman_active": true, "kinetic_energy": "O 73%", "motion": "bends SiO₄ groups"}, {"frequency_cm-1": 558, "symmetry": "A2", "relative_intensity": null, "raman_active": true, "kinetic_energy": "O 71%, Li 20%", "motion": "bends SiO₄ groups"}, {"frequency_cm-1": 583, "symmetry": "B2 (∥ b)", "relative_intensity": 6, "raman_active": true, "kinetic_energy": "O 67%, Si 19%", "motion": "bends SiO₄ groups"}, {"frequency_cm-1": 603, "symmetry": "A1 (∥ c)", "relative_intensity": 0, "raman_active": true, "kinetic_energy": "O 72%, Li 16%", "motion": "bends SiO₄ groups"}, {"frequency_cm-1": 824, "symmetry": "A1 (∥ c)", "relative_intensity": 0, "raman_active": true, "kinetic_energy": "O 100%", "motion": "stretches Si–O symmetrically"}, {"frequency_cm-1": 836, "symmetry": "B2 (∥ b)", "relative_intensity": 0, "raman_active": true, "kinetic_energy": "O 96%", "motion": "stretches Si–O symmetrically"}, {"frequency_cm-1": 870, "symmetry": "B1 (∥ a)", "relative_intensity": 100, "raman_active": true, "kinetic_energy": "O 56%, Si 44%", "motion": "stretches Si–O antisymmetrically"}, {"frequency_cm-1": 880, "symmetry": "A1 (∥ c)", "relative_intensity": 22, "raman_active": true, "kinetic_energy": "O 57%, Si 43%", "motion": "stretches Si–O antisymmetrically"}, {"frequency_cm-1": 892, "symmetry": "A1 (∥ c)", "relative_intensity": 60, "raman_active": true, "kinetic_energy": "O 58%, Si 42%", "motion": "stretches Si–O antisymmetrically"}, {"frequency_cm-1": 897, "symmetry": "A2", "relative_intensity": null, "raman_active": true, "kinetic_energy": "O 53%, Si 47%", "motion": "stretches Si–O antisymmetrically"}, {"frequency_cm-1": 899, "symmetry": "B2 (∥ b)", "relative_intensity": 20, "raman_active": true, "kinetic_energy": "O 56%, Si 44%", "motion": "stretches Si–O antisymmetrically"}, {"frequency_cm-1": 926, "symmetry": "B2 (∥ b)", "relative_intensity": 35, "raman_active": true, "kinetic_energy": "O 58%, Si 41%", "motion": "stretches Si–O antisymmetrically"}]}, "ground_state": {"method": "r²SCAN", "program": "dft", "energy_above_hull_meV_per_atom": 0, "magnetic_order": "none"}, "notes_on_the_results": {"notes": ["The Born charges, as means over directions and each element's atoms, are 1.03 for Li, 2.01 for Zn, 2.92 for Si and −1.75 for O. A line's dipole needn't follow from the mean Born charges, since their principal values run from −2.32 to −1.39 for O."]}, "run_times": {"this_property": ["r²SCAN DFPT Γ-point phonons, permittivity and Born charges with their ground state (16 atoms, 72 k-points, further k-points of its own for the field's response): 37 s on 16 vCPUs (AMD EPYC)."]}}